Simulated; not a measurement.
{"formula": "Na3In2CrO6", "space_group": "C2/m", "property": "band gap", "method": {"name": "HSE06, without phonons or spin–orbit coupling", "program": "dft", "known_error": "In our tests on 44 magnetic insulators of 3d metals, HSE06 missed the measured gap, mostly an edge of absorption, by 0.7 eV on average, and was usually too wide."}, "notes": ["Whether the gap is direct is judged in the zone of the magnetic cell, which is twice as large as the crystal's primitive cell and folds its bands.", "Excitations within a partly filled d shell can absorb light far below this gap.", "HSE06 with spin–orbit coupling isn't set up here for magnets.", "Spin–orbit coupling, which is left out, may change this gap.", "The remaining notes are on the crystal's structure and ground state.", "r²SCAN+U can choose the wrong magnetic order, or give one to a crystal that really has none."], "values": {"band_gap_eV": 3.77, "gap_type": "indirect", "least_direct_gap_eV": 3.83, "band_gap_with_spin_orbit_eV": null, "sizes_of_the_largest_moments_within_atomic_spheres_μB": {"Cr": 2.53}}, "structure": {"cell": {"a": 5.478, "b": 9.486, "c": 5.693, "beta": 108.73}, "sites": [["Na", "2a", 0, 0, 0], ["Na", "4g", 0, 0.3363, 0], ["In", "4h", 0, 0.1668, 0.5], ["Cr", "2d", 0, 0.5, 0.5], ["O", "4i", 0.2554, 0, 0.7062], ["O", "8j", 0.2262, 0.3432, 0.7089]], "relaxed_in": "r²SCAN+U (U = 1 eV on Cr)", "starting_structure": "a calculated one from the Alexandria database"}, "ground_state": {"method": "r²SCAN+U", "program": "dft", "energy_above_hull_meV_per_atom": 27, "band_gap_eV": 2.62, "magnetic_order": "antiferromagnetic"}, "run_times": {"this_property": ["HSE06 single point with band energies (24 atoms, 32 k-points, bands at 4 k-points, spin-polarised): 58 s on 16 vCPUs (Intel Xeon)."]}}